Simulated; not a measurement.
{"formula": "Sc2FeZn3", "space_group": "R-3m", "property": "Bader charges", "method": {"name": "r²SCAN, with Bader's analysis of the density", "program": "our DFT code", "known_error": "In our tests on over 100 crystals, our DFT code's and VASP's mean charges of an element differed by 0.01 e in the median, and by about 0.3 e at most, in perchlorates, where our DFT code's match a calculation with all the electrons."}, "notes": ["A Bader charge is not an oxidation state: in a salt it's usually smaller, and in an alloy it also counts how the atoms share the space.", "Our own script averages the atoms' charges, and gives any maximum of the density on a bond between two like atoms of a non-metal or metalloid to those atoms.", "Electrons between the atoms, as in an electride, count as an atom's unless the density has a maximum there.", "The remaining notes are on the crystal's structure and ground state.", "r²SCAN puts the magnetic metals Cr, Fe and Co too low in energy beside many of their compounds, so one that has been made can seem unstable, most of all where that element is among its competing phases.", "r²SCAN can give a metal moments that are too large, or that the real one lacks, and can choose the wrong order."], "structure": {"cell": {"a": 5.152, "c": 12.692}, "sites": [["Sc", "6c", 0, 0, 0.3731], ["Fe", "3a", 0, 0, 0], ["Zn", "9d", 0.5, 0, 0.5]], "relaxed_in": "r²SCAN", "starting_structure": "a calculated one from the Alexandria database"}, "values": {"mean_charges_e": {"Sc": 1.45, "Fe": -0.67, "Zn": -0.74}, "mean_basin_volumes_Å3": {"Sc": 12.2, "Fe": 18.3, "Zn": 18.2}}, "ground_state": {"method": "r²SCAN", "program": "our DFT code", "energy_above_hull_meV_per_atom": 66, "magnetic_order": "ferromagnetic"}, "run_times": {"this_property": ["Our DFT code, r²SCAN single point with Bader charges (6 atoms, 1,024 k-points, spin-polarised): 41 s on 4 vCPUs (AMD EPYC)."]}}